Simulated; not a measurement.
{"stack_from_the_bottom_up": "Ru(0001) | TiSi(010)", "subject": "The electrical resistance and the adhesion of a clean, sharp join of two conductors, as at the floor of a via in a chip's wiring.", "series": ["Sharp joins with Ru(0001) (what changes is the other conductor, and with it the match of the lattices)", "Sharp joins with TiSi(010) (what changes is the other conductor, and with it the match of the lattices)"], "method": {"structure": "Plane-wave PAW r²SCAN in our DFT code, at 0 K, with a smooth cutoff centred on 450 eV and no spin–orbit coupling. The slab has 161 atoms and 96 Å², with vacuum beyond it and a dipole correction. Its crystals share one plane lattice, at which each bulk was relaxed along the normal. Each lead's outer planes keep that bulk's spacing, and the upper ones move as one block. The rest was relaxed with 10 k-points in the plane and 0.2 eV of Gaussian smearing, without spin.", "search": "The learned potentials PET-MAD-XS and PET-MAD proposed forms, in 540 relaxations and short anneals. Those varied each crystal's translation and twin, and the number of each lead's atoms at its face (by whole formula units), which come from or go to its bulk. 2 of 2 independent searches ended within 0.01 J/m² of PET-MAD's lowest. r²SCAN relaxed 6 forms, and the lowest that kept both leads' crystals whole is given. The faces, their terminations and orientation, and the repeat were chosen, and not searched. The interfaces were kept sharp, so mixing and reaction weren't tried.", "resistance": "Landauer transmission at zero bias between two semi-infinite perfect crystals, from plane-wave PAW DFT in our DFT code, in r²SCAN, PBEsol and LAK (the meta-GGA of Lebeda, Aschebrock and Kümmel), all on one structure. The junction's potential comes from a slab of 296 atoms, with about 15 Å or more of each crystal, k-points that span 38 Å or more, a Gaussian smearing of 0.1 eV and no search for lower electronic states. Each crystal's potential comes from a bulk run of its own. The plane waves fade out smoothly around 450 eV in r²SCAN, 360 eV in PBEsol and 570 eV in LAK. The conductance per area, G, is averaged over the electrons' energies at 300 K, with the atoms at rest, and is summed over 50 inequivalent k-points in r²SCAN, on a fixed mesh of 12×8. With G₁ and G₂ the perfect crystals' ballistic conductances, the specific resistance is 1/G − (1/G₁ + 1/G₂)/2, a formula that takes the arriving electrons' directions to be randomised. 1 fΩ m² is 10⁻¹⁵ Ω m².", "adhesion": "The work of adhesion parts two materials. A bare lead is left with a perfect, pure face, for which any atoms come from or go to its bulk. Each half keeps the stack's plane lattice, and was shaken and relaxed by r²SCAN, with no search for reconstructions. The energies are single points with 20 k-points and 0.15 eV of smearing, extrapolated to none, each with a search for lower electronic states, which tries other magnetic orders in r²SCAN only. PBEsol and RPBE use r²SCAN's structures, scaled evenly to their own mean volume of the two leads."}, "checks_and_errors": {"resistance": "This method missed its lab check. On sharp joins of 27 pairs of elemental metals, the main method differed from the resistances measured in cold, mostly sputtered multilayers by a factor of 1.8 on average, with 16 too high, and several off by over threefold. A magnet counted by a quarter of the sum of its two spins' resistances. Without the 4 pairs that mix most in those samples the mean factor was 1.6. Where two pairs' measurements differ by over 75%, it ordered them rightly 83% of the time. Through a layer of h-BN it was many orders of magnitude under the one measurement, whose transferred sheet may not have been in clean contact. We found no usable measurement for a conducting liner, a residue or a compound's join. As a second code, SIESTA with TBtrans repeated 88 of our smaller junctions in PBEsol, on the same structures and by the same formula. Of those, 53 had a liner or residue, and 81 were drawn at random. It gave no result on 2 more. It hadn't finished 2 more. Our DFT code's whole resistance differed from SIESTA's by a median 1.9%, and by at most 17%.", "adhesion": "Works of adhesion missed our lab check, on 12 similar pairs, nearly all with Cu. Clean cells at 0 K differed from the measurements, most of which were made hot, by 99% of their size on average (10 too high).", "our_tests_of_these_stacks": "In 12 stacks, longer leads with refined k-points moved the resistance by under 4%, but by 9% through graphene. In eight, denser k-points moved the work by under 1%. Relaxing 4 Å more of each lead moved the work by up to 3%, and the resistance by up to 4% in six joins and by 5, 9 and 21% through three crystalline films. In 12 joins drawn at random, a search of twice the effort from another seed found a form over 0.01 J/m² lower once, by 0.02 J/m². Another orientation can change both values far more. ", "limits": "A real join is often rough, mixed or contaminated. A small repeat has no widely spaced misfit dislocations, and fixes the crystals' orientation and strain."}, "layers_in_r²SCAN": {"lower Ru": {"crystal": "hcp", "surface_cells": 15, "principal_strains_in_the_plane_percent": [1.6, -0.3], "strain_along_the_normal_percent": -0.3}, "upper TiSi": {"crystal": "FeB type", "axes_of_its_indices_A": [6.5, 3.6, 5.0], "surface_cells": 3, "principal_strains_in_the_plane_percent": [0.3, -1.6], "strain_along_the_normal_percent": 0.5, "least_angle_between_its_closest_rows_and_those_of_the_crystal_below_deg": 8}, "atoms_added_to_the_lower_and_the_upper_lead's_perfect_face": [0, 2]}, "resistance": {"by_method": {"r²SCAN": {"specific_resistance_fOhm_m2": 4.19, "conductance_per_fOhm_m2": 0.155, "perfect_crystal's_ballistic_conductance_per_fOhm_m2": {"lower Ru": 1.67, "upper TiSi": 0.255}, "percent_of_channels_reflected": {"lower Ru": 90.7, "upper TiSi": 39.2}, "percent_that_must_reflect_for_want_of_a_channel_at_the_same_wavevector_of_this_cell": {"lower Ru": 84.0, "upper TiSi": 0.0}, "change_in_the_resistance_on_every_other_k_point_percent": -3.5}, "PBEsol": {"specific_resistance_fOhm_m2": 4.09, "conductance_per_fOhm_m2": 0.1591, "perfect_crystal's_ballistic_conductance_per_fOhm_m2": {"lower Ru": 1.66, "upper TiSi": 0.264}, "percent_of_channels_reflected": {"lower Ru": 90.4, "upper TiSi": 39.8}, "percent_that_must_reflect_for_want_of_a_channel_at_the_same_wavevector_of_this_cell": {"lower Ru": 84.0, "upper TiSi": 0.0}, "change_in_the_resistance_on_every_other_k_point_percent": -4.9}, "LAK": {"specific_resistance_fOhm_m2": 4.27, "conductance_per_fOhm_m2": 0.1526, "perfect_crystal's_ballistic_conductance_per_fOhm_m2": {"lower Ru": 1.68, "upper TiSi": 0.252}, "percent_of_channels_reflected": {"lower Ru": 90.9, "upper TiSi": 39.5}, "percent_that_must_reflect_for_want_of_a_channel_at_the_same_wavevector_of_this_cell": {"lower Ru": 85.0, "upper TiSi": 0.0}, "change_in_the_resistance_on_every_other_k_point_percent": -1.8}}, "range_across_methods_as_percent_of_their_mean": 4.3, "what_it_adds_to_a_via_of_10_by_10_nm_in_r²SCAN_ohm": 41.9, "specific_resistance_if_the_join_scattered_every_electron_at_random_from_r²SCAN's_leads_fOhm_m2": 2.26}, "adhesion": {"lower Ru | upper TiSi": {"work_of_adhesion_J_m2": {"r²SCAN": 4.31, "PBEsol": 4.62, "RPBE": 3.65}, "work_functions_of_the_parted_faces_in_r²SCAN_eV": {"lower half": 4.93, "upper half": 3.94}}}, "other_low_forms": [{"r²SCAN_energy_over_the_given_form_J_m2": 0.011, "r²SCAN_specific_resistance_fOhm_m2": 4.51}], "with_copper_for_comparison": {"Cu(111) | Ru(0001)": {"specific_resistance_fOhm_m2": {"r²SCAN": 1.05, "PBEsol": 1.06, "LAK": 1.04}, "work_of_adhesion_J_m2": {"r²SCAN": 3.33, "PBEsol": 3.56, "RPBE": 2.57}}, "Cu(111) | TiSi(010)": {"specific_resistance_fOhm_m2": {"r²SCAN": 6.02, "PBEsol": 5.89, "LAK": 6.13}, "work_of_adhesion_J_m2": {"r²SCAN": 2.62, "PBEsol": 2.87, "RPBE": 2.01}}}, "bonds_and_charges_in_r²SCAN": {"lower Ru | upper TiSi": {"spacing_of_the_two_first_layers_A": 2.08, "their_ranges_of_heights_A": [0.36, 0.63], "pairs_of_the_two_materials": {"Ru-Si": {"shortest_A": 2.32, "within_3.07_A": {"per_nm2": 20.8, "mean_A": 2.48}}, "Ru-Ti": {"shortest_A": 2.34, "within_3.48_A": {"per_nm2": 25.0, "mean_A": 2.84}}}, "atoms_at_the_interface": {"lower Ru": {"Ru": {"atoms": 15, "mean_bader_charge_e": -0.32, "mean_hirshfeld_moment_muB": 0.0}}, "upper TiSi": {"Ti": {"atoms": 7, "mean_bader_charge_e": 1.27, "mean_hirshfeld_moment_muB": 0.0}, "Si": {"atoms": 7, "mean_bader_charge_e": -0.47, "mean_hirshfeld_moment_muB": 0.0}}}}, "the leads' deeper relaxed planes": {"lower Ru": {"Ru": {"atoms": 30, "mean_bader_charge_e": 0.01, "mean_hirshfeld_moment_muB": 0.0}}, "upper TiSi": {"Ti": {"atoms": 18, "mean_bader_charge_e": 1.24, "mean_hirshfeld_moment_muB": 0.0}, "Si": {"atoms": 18, "mean_bader_charge_e": -1.29, "mean_hirshfeld_moment_muB": 0.0}}}, "net_bader_charge_e_per_nm2": {"lower Ru": -4.9, "upper TiSi": 4.9}}, "notes": ["r²SCAN found moments of up to 0.4 μB in the stack and 0.4 μB in the upper half, counting the slab's far faces. The other methods' single points lost them, so those moments may be an artefact of r²SCAN."], "structure": {"about": "The relaxed slab. Its first 30 atoms and its next 36 are perfect crystal, which the lower and the upper lead continue.", "cell_A": [[8.1559, 0.0, 0.0], [1.1309, 11.7938, 0.0], [0.0, 0.0, 35.0]], "atoms_A": [["Ru", 0.003, 0.0, 8.624], ["Ru", 6.754, 2.359, 8.624], ["Ru", 5.349, 4.718, 8.624], ["Ru", 3.944, 7.077, 8.624], ["Ru", 2.539, 9.435, 8.624], ["Ru", 2.722, 0.0, 8.624], ["Ru", 1.317, 2.359, 8.624], ["Ru", 8.068, 4.718, 8.624], ["Ru", 6.663, 7.077, 8.624], ["Ru", 5.258, 9.435, 8.624], ["Ru", 5.441, 0.0, 8.624], ["Ru", 4.036, 2.359, 8.624], ["Ru", 2.631, 4.718, 8.624], ["Ru", 1.226, 7.077, 8.624], ["Ru", 7.977, 9.435, 8.624], ["Ru", 2.502, 11.007, 6.5], ["Ru", 8.122, 1.572, 6.5], ["Ru", 6.717, 3.931, 6.5], ["Ru", 5.312, 6.29, 6.5], ["Ru", 3.907, 8.648, 6.5], ["Ru", 5.221, 11.007, 6.5], ["Ru", 2.685, 1.572, 6.5], ["Ru", 1.28, 3.931, 6.5], ["Ru", 8.031, 6.29, 6.5], ["Ru", 6.626, 8.648, 6.5], ["Ru", 7.939, 11.007, 6.5], ["Ru", 5.403, 1.572, 6.5], ["Ru", 3.998, 3.931, 6.5], ["Ru", 2.593, 6.29, 6.5], ["Ru", 1.188, 8.648, 6.5], ["Ti", 5.449, 0.004, 24.585], ["Ti", 3.484, 7.866, 24.585], ["Ti", 0.389, 3.935, 24.585], ["Ti", 3.673, 2.925, 24.585], ["Ti", 1.708, 10.788, 24.585], ["Ti", 6.769, 6.856, 24.585], ["Si", 4.423, 10.404, 24.585], ["Si", 1.328, 6.473, 24.585], ["Si", 6.388, 2.542, 24.585], ["Si", 1.421, 1.412, 24.585], ["Si", 7.612, 9.274, 24.585], ["Si", 4.517, 5.343, 24.585], ["Ti", 2.895, 0.369, 26.41], ["Ti", 0.931, 8.232, 26.41], ["Ti", 5.991, 4.301, 26.41], ["Ti", 5.802, 9.242, 26.41], ["Ti", 2.707, 5.311, 26.41], ["Ti", 7.767, 1.38, 26.41], ["Si", 5.052, 1.763, 26.41], ["Si", 3.087, 9.625, 26.41], ["Si", 8.148, 5.694, 26.41], ["Si", 8.054, 10.755, 26.41], ["Si", 4.958, 6.824, 26.41], ["Si", 1.863, 2.893, 26.41], ["Ti", 5.449, 0.004, 28.236], ["Ti", 3.484, 7.866, 28.236], ["Ti", 0.389, 3.935, 28.236], ["Ti", 3.673, 2.925, 28.236], ["Ti", 1.708, 10.788, 28.236], ["Ti", 6.769, 6.856, 28.236], ["Si", 4.423, 10.404, 28.236], ["Si", 1.328, 6.473, 28.236], ["Si", 6.388, 2.542, 28.236], ["Si", 1.421, 1.412, 28.236], ["Si", 7.612, 9.274, 28.236], ["Si", 4.517, 5.343, 28.236], ["Ru", 2.516, 10.994, 14.948], ["Ru", 8.029, 1.573, 15.257], ["Ru", 6.721, 3.927, 14.975], ["Ru", 5.315, 6.368, 14.961], ["Ru", 3.909, 8.666, 14.919], ["Ru", 5.278, 10.995, 14.901], ["Ru", 2.656, 1.605, 14.958], ["Ru", 1.271, 3.902, 14.954], ["Ru", 7.996, 6.243, 15.043], ["Ru", 6.67, 8.601, 14.937], ["Ru", 7.959, 10.982, 15.05], ["Ru", 5.33, 1.581, 15.055], ["Ru", 3.982, 3.902, 14.909], ["Ru", 2.594, 6.377, 14.917], ["Ru", 1.242, 8.674, 15.164], ["Ru", 8.149, 0.015, 12.917], ["Ru", 6.742, 2.347, 12.9], ["Ru", 5.353, 4.728, 12.848], ["Ru", 3.943, 7.084, 12.821], ["Ru", 2.514, 9.432, 12.881], ["Ru", 2.713, 0.007, 12.822], ["Ru", 1.271, 2.343, 12.882], ["Ru", 8.062, 4.714, 12.876], ["Ru", 6.68, 7.054, 12.839], ["Ru", 5.271, 9.424, 12.808], ["Ru", 5.472, 0.018, 12.87], ["Ru", 4.034, 2.338, 12.842], ["Ru", 2.62, 4.721, 12.834], ["Ru", 1.196, 7.098, 12.883], ["Ru", 8.001, 9.441, 12.88], ["Ru", 2.494, 11.008, 10.743], ["Ru", 8.11, 1.568, 10.758], ["Ru", 6.722, 3.925, 10.747], ["Ru", 5.314, 6.291, 10.729], ["Ru", 3.899, 8.66, 10.735], ["Ru", 5.229, 11.014, 10.745], ["Ru", 2.674, 1.579, 10.742], ["Ru", 1.274, 3.921, 10.746], ["Ru", 8.033, 6.282, 10.732], ["Ru", 6.64, 8.649, 10.736], ["Ru", 7.949, 11.004, 10.753], ["Ru", 5.407, 1.576, 10.738], ["Ru", 3.998, 3.929, 10.742], ["Ru", 2.585, 6.293, 10.739], ["Ru", 1.188, 8.651, 10.755], ["Ti", 5.477, 0.009, 17.29], ["Ti", 3.516, 7.633, 17.245], ["Ti", 8.343, 4.082, 17.287], ["Ti", 3.665, 2.58, 17.289], ["Ti", 1.639, 10.917, 17.311], ["Ti", 6.804, 7.103, 17.332], ["Si", 5.314, 9.427, 16.752], ["Si", 1.157, 6.714, 17.017], ["Si", 6.291, 2.573, 17.074], ["Si", 1.288, 1.618, 17.122], ["Si", 7.768, 9.41, 17.029], ["Si", 2.648, 4.867, 16.702], ["Ti", 2.856, 0.416, 19.166], ["Ti", 0.96, 8.297, 19.024], ["Ti", 6.072, 4.234, 19.253], ["Ti", 5.848, 9.212, 19.168], ["Ti", 2.677, 5.343, 19.133], ["Ti", 7.742, 1.416, 19.076], ["Si", 5.128, 1.737, 19.156], ["Si", 3.201, 9.638, 18.957], ["Si", 8.137, 5.799, 19.115], ["Si", 8.046, 10.763, 19.123], ["Si", 4.997, 6.66, 19.061], ["Si", 1.816, 2.91, 19.071], ["Ti", 6.579, 11.768, 20.972], ["Ti", 3.511, 7.863, 20.882], ["Ti", 0.383, 3.963, 20.925], ["Ti", 3.67, 2.906, 20.927], ["Ti", 1.732, 10.775, 20.908], ["Ti", 6.765, 6.87, 20.966], ["Si", 4.407, 10.389, 20.895], ["Si", 1.316, 6.523, 20.924], ["Si", 6.412, 2.498, 20.985], ["Si", 1.379, 1.44, 20.927], ["Si", 7.657, 9.272, 20.936], ["Si", 4.515, 5.333, 20.948], ["Ti", 2.883, 0.366, 22.731], ["Ti", 0.942, 8.24, 22.762], ["Ti", 5.997, 4.301, 22.759], ["Ti", 5.806, 9.245, 22.736], ["Ti", 2.696, 5.318, 22.744], ["Ti", 7.766, 1.366, 22.778], ["Si", 5.045, 1.758, 22.771], ["Si", 3.101, 9.617, 22.743], ["Si", 8.156, 5.703, 22.762], ["Si", 8.07, 10.744, 22.761], ["Si", 4.946, 6.824, 22.758], ["Si", 1.857, 2.892, 22.753], ["Si", 4.077, 11.748, 16.737], ["Ti", 5.192, 5.036, 16.881]]}, "run_times": ["r²SCAN relaxation of a bulk crystal, in our DFT code (2 atoms): 7 s on 8 vCPUs (AMD EPYC).", "r²SCAN relaxation of a bulk crystal, in our DFT code (8 atoms): 16 s on 16 vCPUs (AMD EPYC).", "r²SCAN relaxation of the bulk crystals on their common plane lattice, in our DFT code (8 atoms): 37 s on 16 vCPUs (AMD EPYC).", "search for the stack's forms with the learned potentials PET-MAD-XS and PET-MAD, 2 runs (161 atoms): 759 to 805 s each on 16 vCPUs (AMD EPYC).", "r²SCAN relaxation of the stack, in our DFT code, 6 runs (159 to 163 atoms): 335 to 3,371 s each on 32 vCPUs (AMD EPYC, Intel Xeon).", "r²SCAN single point of a strained bulk crystal, in our DFT code (8 atoms): 105 s on 16 vCPUs (Intel Xeon).", "r²SCAN single point, in our DFT code, 2 runs (161 atoms): 165 to 172 s each on one H100.", "r²SCAN relaxation of one of the parted halves, in our DFT code, 2 runs (75 to 84 atoms): 117 to 121 s each on 16 vCPUs (AMD EPYC).", "r²SCAN single point, in our DFT code, 2 runs (75 to 84 atoms): 979 to 1,573 s each on 16 vCPUs (AMD EPYC).", "PBEsol relaxation of a bulk crystal, in our DFT code (2 atoms): 10 s on 8 vCPUs (AMD EPYC).", "PBEsol relaxation of a bulk crystal, in our DFT code (8 atoms): 16 s on 16 vCPUs (AMD EPYC).", "PBEsol single point, in our DFT code (75 atoms): 382 s on 16 vCPUs (AMD EPYC).", "RPBE relaxation of a bulk crystal, in our DFT code (2 atoms): 7 s on 8 vCPUs (AMD EPYC).", "RPBE relaxation of a bulk crystal, in our DFT code (8 atoms): 41 s on 16 vCPUs (Intel Xeon).", "RPBE single point, in our DFT code (75 atoms): 440 s on 16 vCPUs (AMD EPYC).", "PBEsol single point, in our DFT code (84 atoms): 346 s on 32 vCPUs (Intel Xeon).", "RPBE single point, in our DFT code (84 atoms): 546 s on 32 vCPUs (Intel Xeon).", "PBEsol single point, in our DFT code (161 atoms): 32 s on one H100.", "RPBE single point, in our DFT code (161 atoms): 42 s on one H100.", "PBEsol single point of a strained bulk crystal, in our DFT code (8 atoms): 130 s on 16 vCPUs (Intel Xeon).", "RPBE single point of a strained bulk crystal, in our DFT code (8 atoms): 45 s on 16 vCPUs (AMD EPYC).", "r²SCAN transmission in our DFT code, 2 runs (296 atoms): 188 to 193 s each on one H100.", "PBEsol transmission in our DFT code (296 atoms): 148 s on one H100.", "LAK transmission in our DFT code (296 atoms): 253 s on one H100."]}